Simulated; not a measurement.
{"formula": "NbRh5Si", "space_group": "P4/mmm", "property": "electric field gradients and quadrupole couplings", "method": {"name": "r²SCAN", "program": "dft", "known_error": "In our tests on 74 crystals, 83 quadrupole couplings of various elements lay typically 10% from the measured ones, and within 25% four times in five, though small ones can be far off."}, "notes": ["The gradients are for atoms at rest. Vzz is the tensor's principal value of largest size. A coupling is the size of eQVzz/h, for the isotope's tabulated quadrupole moment Q (Stone, IAEA, INDC(NDS)-0833, 2021). A site's number counts its element's sites in the structure's order."], "caution": "Some of these results are doubtful; see the notes after them.", "structure": {"cell": {"a": 3.919, "c": 6.59}, "sites": [["Nb", "1a", 0, 0, 0], ["Rh", "1c", 0.5, 0.5, 0], ["Rh", "4i", 0, 0.5, 0.2872], ["Si", "1d", 0.5, 0.5, 0.5]], "relaxed_in": "r²SCAN", "starting_structure": "a calculated one from the Alexandria database"}, "values": {"sites": {"Nb": {"Vzz_1e21_V_per_m2": -2.12, "asymmetry": 0.0, "Vzz_axis": "along c", "isotope": "93Nb", "quadrupole_coupling_size_MHz": 16.4, "highest_NQR_line_MHz": 2.73}, "Rh1": {"Vzz_1e21_V_per_m2": -11.4, "asymmetry": 0.0}, "Rh2": {"Vzz_1e21_V_per_m2": 3.7, "asymmetry": 0.99}, "Si": {"Vzz_1e21_V_per_m2": 0.98, "asymmetry": 0.0}}}, "ground_state": {"method": "r²SCAN", "program": "dft", "energy_above_hull_meV_per_atom": 33, "magnetic_order": "none"}, "notes_on_the_results": {"notes": ["By Löwdin's projections, Nb's d orbitals hold 4.09 electrons, and dxy + dx²−y² − (dxz + dyz)/2 − dz² is −0.09, with z along the axis of Vzz. These counts move charge from anions to cations, so they compare only between sites with like neighbours, and to about 0.03 electron. A positive imbalance makes Vzz more positive, but uneven p orbitals, which aren't counted, often outweigh it.", "At Rh1, Rh2 and Si, a coarser mesh of k-points may change the gradient by up to a quarter, or by 0.04 × 10²¹ V/m² where it is small.", "Where the asymmetry is near 1, Vzz's sign and axis say little."]}, "run_times": {"this_property": ["r²SCAN single point with electric field gradients (7 atoms, 3,872 k-points): 9 s on 16 vCPUs (AMD EPYC).", "r²SCAN single point with electric field gradients (7 atoms, 1,792 k-points): 39 s on 4 vCPUs (Intel Xeon).", "r²SCAN single point (7 atoms, 810 k-points): 15 s on 4 vCPUs (Intel Xeon).", "Together these used 6.0 vCPU-minutes."]}}